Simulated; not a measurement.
{"formula": "Bi3In3S8", "space_group": "R-3m", "property": "surface energy and work function", "of": {"face": "(1 0 -1 1)", "termination": "half a plane of Bi, with In at 0.78 Å beneath it as cut"}, "method": {"name": "r²SCAN+rVV10 on a slab", "program": "dft", "known_error": "In our r²SCAN tests, work functions were 0.2 eV too low on average and up to 0.7 (37 faces of 16 crystals), and five elements' mean surface energies within 21% of measurement; compounds' are untested."}, "notes": ["The surface stress is rough: in our test on one face of a metal, it went from 0.8 to 1.9 N/m with the mesh and the thickness.", "The cut leaves half of one plane on each side, and a face that ends in a whole plane can have very different values.", "The cut breaks 5.4 Bi–S (2.83 to 2.84 Å) and 3.6 In–S (2.57 Å) bonds per nm², for the two new faces together.", "The slab is bare and stoichiometric. A learned potential (PET-OMat) chose its cut and starting positions, from which r²SCAN+rVV10 relaxed it, with its middle held. A reconstruction may have been missed, and no other thickness was tried.", "The values leave out spin–orbit coupling."], "caution": "Some of these results are doubtful; see the notes after them.", "structure": {"cell": {"a": 8.145, "c": 19.346}, "sites": [["Bi", "9d", 0.5, 0, 0.5], ["In", "3a", 0, 0, 0], ["In", "6c", 0, 0, 0.3817], ["S", "6c", 0, 0, 0.2487], ["S", "18h", 0.1568, 0.8432, 0.0806]], "relaxed_in": "r²SCAN+rVV10", "starting_structure": "a calculated one from the Alexandria database", "slab": {"atoms": 56, "thickness_A": 13.3, "surface_cell": {"a": 7.98, "b": 14.01, "gamma": 91.4}}}, "values": {"surface_energy_J_per_m2": 0.32, "work_function_eV": null, "tensile_surface_stress_averaged_over_directions_N_per_m": 1.0, "outer_atoms_move_out_from_slab_middle_A": {"Bi": -0.37}}, "ground_state": {"method": "r²SCAN+rVV10", "program": "dft", "energy_above_hull_meV_per_atom": 125, "magnetic_order": "none"}, "notes_on_the_results": {"notes": ["The crystal has next to no gap, but the slab has one of 0.67 eV, and its Fermi level is taken at the middle of that. So its levels are unreliable, and aren't given as values.", "The atoms of so soft a crystal can stay where the learned potential left them, with forces under the limit, so the outer atoms' moves are unsure.", "Another cut of this face gives 0.33 J/m², as the mean of its two sides.", "The remaining notes are on the crystal's structure and ground state.", "Spin–orbit coupling takes the ground state's density of states at the Fermi level from 0.22 to 0.32 per eV per atom."]}, "run_times": {"this_property": ["The learned potential PET-OMat, first guess at the structure, which DFT may not use (14 atoms): 9 s on 4 vCPUs (AMD EPYC).", "The learned potential PET-OMat, screening and relaxations of candidate slabs, 3 runs (at most 112 atoms): from 90 s (1 face) to 11 min (13 faces) on 16 vCPUs, summing to 14 min.", "r²SCAN+rVV10 relaxation in a fixed cell, 4 runs (cell with vacuum): from 51 s (28 atoms, 25 k-points, 6 steps) to 1.9 min (56 atoms, 15 k-points, 11 steps) on 16 vCPUs (AMD EPYC), summing to 5.6 min.", "r²SCAN+rVV10 single point, 8 runs: from 21 s (14 atoms, 490 k-points) to 1.7 min (28 atoms, 308 k-points) on 16 vCPUs (AMD EPYC), summing to 8.5 min.", "r²SCAN+rVV10 single point with band energies, 2 runs (cell with vacuum): 62 s (28 atoms, 49 k-points, bands at 16 k-points) and 2.2 min (56 atoms, 28 k-points, bands at 17 k-points) on 16 vCPUs (AMD EPYC).", "Together these used 8.4 vCPU-hours.", "These runs were for 4 cuts of its faces together."]}}